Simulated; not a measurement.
{"formula": "CdGeAs2", "space_group": "I-42d", "property": "the gap and the moments in a hybrid functional", "method": {"name": "a hybrid functional, starting from the crystal as relaxed in r²SCAN+rVV10", "program": "dft", "settings": {"hybrid": "PBE0"}, "run_in": "PBE0", "as_run": ["The DFT code calculated the crystal as relaxed in r²SCAN+rVV10, with no atom moved, in PBE0, which has 25% exact exchange at every range, with the rest of exchange and correlation from PBE."], "in_general": "Bands and any moments are made self-consistent in the hybrid from the ground state's magnetic order, with atoms held and without spin–orbit coupling. The less a crystal screens, the more exact exchange it needs. In our tests against 125 nonmagnetic solids' measured gaps, HSE06 was mostly nearer where PBE0 gave under 5 eV, which averaged 0.5 too wide. PBE0 was nearer above. Beyond 6.5 eV both fell short. The DFT code gives the levels and the moments, and our own scripts find the band edges among them."}, "notes": ["The DFT code calculated the crystal as relaxed in r²SCAN+rVV10, with no atom moved, in PBE0, which has 25% exact exchange at every range, with the rest of exchange and correlation from PBE."], "structure": {"cell": {"a": 5.956, "c": 11.243}, "sites": [["Cd", "4a", 0, 0, 0], ["Ge", "4b", 0, 0, 0.5], ["As", "8d", 0.2784, 0.25, 0.125]], "relaxed_in": "r²SCAN+rVV10", "starting_structure": "a calculated one from the Materials Project"}, "values": {"band_gap_by_PBE0_in_eV": 1.07}, "notes_on_the_results": {"notes": ["Band gap (PBE0): 1.07 eV, direct, at Γ. r²SCAN+rVV10's own gap is 0.16 eV, and direct."]}, "run_times": {"this_calculation": ["PBE0 single point (8 atoms, 75 k-points): 22 s on 16 vCPUs (AMD EPYC).", "PBE0 single point with band energies (8 atoms, 75 k-points, bands at 3 k-points): 47 s on 16 vCPUs (AMD EPYC).", "Together these used 18 vCPU-minutes."]}}